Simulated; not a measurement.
{"formula": "Na2Ag2TiS4", "space_group": "I-42m", "property": "band gap", "method": {"name": "HSE06, without phonons or spin–orbit coupling, but for the values that name the coupling", "program": "dft", "known_error": "In our tests on nine compounds of Cu with an early transition metal, HSE06 was usually too wide, by 0.3 eV on average, and in two such oxides of Ag it was within 0.25."}, "notes": ["HSE06's band edges were sought on its k-mesh, at points where the ground state's bands lie at or near their edges, and where its own levels pointed to a narrower gap. So a place that symmetry doesn't fix is usually taken from those bands, and is only rough.", "Coordinates of k are in the reciprocal axes of the conventional cell."], "values": {"band_gap_eV": 2.72, "gap_type": "indirect", "valence_top_at": "zone-boundary point k = (0.5, 0.5, 0)", "conduction_bottom_at": "near k = (0, 0, 0.67)", "least_direct_gap_eV": 2.84, "least_direct_gap_at": "zone-boundary point k = (0.5, 0.5, 0)", "band_gap_with_spin_orbit_eV": 2.71}, "structure": {"cell": {"a": 6.046, "c": 11.919}, "sites": [["Na", "4e", 0, 0, 0.2925], ["Ag", "4c", 0, 0.5, 0], ["Ti", "2a", 0, 0, 0], ["S", "8i", 0.2131, 0.2131, 0.1148]], "relaxed_in": "r²SCAN+rVV10", "starting_structure": "a calculated one, made by putting other elements into a structure from the Materials Project or the Crystallography Open Database and relaxing it with the learned potential PET-OMat"}, "ground_state": {"method": "r²SCAN+rVV10", "program": "dft", "energy_above_hull_meV_per_atom": 27, "band_gap_eV": 1.91, "magnetic_order": "none"}, "notes_on_the_results": {"notes": ["The gap with spin–orbit coupling is HSE06's, less the 0.01 eV that the coupling takes from the gap in r²SCAN on this structure."]}, "run_times": {"this_property": ["HSE06 single point with band energies (9 atoms, 75 k-points, bands at 5 k-points): 23 s on 16 vCPUs (AMD EPYC).", "r²SCAN single point, 2 runs (9 atoms): 7 s (75 k-points) and 13 s (200 k-points) on 4 vCPUs (Intel Xeon).", "r²SCAN single point with band energies, 3 runs (9 atoms, 75 k-points): from 8 s (bands at 10 k-points) to 17 s (bands at 50 k-points) on 4 vCPUs (Intel Xeon), summing to 41 s.", "r²SCAN+SOC single point with band energies (9 atoms, 75 k-points, with a search for the band edges over many further k-points): 19 s on 16 vCPUs (AMD EPYC).", "Together these used 15 vCPU-minutes.", "Of these, the runs added for a study of the band edges with spin–orbit coupling (methods run: r²SCAN, r²SCAN+SOC) used 9.1 vCPU-minutes.", "A calculation may also rest on runs that weren't added for it."]}}